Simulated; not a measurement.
{"material": "amorphous SiO₂/largely crystalline HfO₂ with an oxide layer of 75% Mo and 25% Pa", "family": "dipole layers between amorphous silica and largely crystalline hafnia", "design": {"dopant": "Pa", "codopant": "Mo", "share": 75}, "added_cations_1e14_per_cm2": {"Mo": 5.44, "Pa": 1.81}, "method": "Learned potentials made this structure. NEP89 quenched the two films, and PET-MAD relaxed them, and then, with every mass set to 25 u, melted the middle of the stack at 5000 K, held it at 3200 K for 4.5 ps, cooled it to 1400 K in 9 ps and then to 100 K, and relaxed it. r²SCAN at 500 eV (PAW, Γ point, dipole correction) then relaxed it for up to 12 steps, towards 0.12 eV/Å. Atoms tagged 0 stayed where the potentials put them, and those tagged 2 moved as one body. The undoped stacks' and crystalline oxides' values were calculated beforehand in the DFT code, with the same PAW files. A threshold shift is the vacuum step of a blank, which is the same stack with a layer of HfO₂, less this stack's.", "check_against_measurements": "This method missed its check: for six elements, differences between mean shifts were 0.32 V off, where 0.25 was allowed and predicting no change gives 0.44. That supports a large change's direction, and not its size. The other quantities are unchecked. No measured shift was compared for Mo. No measured shift was compared for Pa.", "limits": "There is no silicon channel, gate metal or fixed charge, and the layer was put at the interface by hand. The potentials have no explicit long-range electrostatics. PET-MAD's energies favour large dipoles more than r²SCAN's do, so it probably exaggerates differences between layers. The slab's free faces can set its gap. The melt's height is fixed by an assumed volume for each oxide, which the added thickness mostly repeats.", "note": "This is one small glass. Its step scatters from glass to glass by 0.6 to 1.2 V, depending on the layer, so only the mean of many is a prediction. A state's shares are as the DFT code divides it among the atoms, and another division would give other shares.", "zero_of_the_shifts": "The blank only adds HfO₂ to HfO₂, which should shift nothing, yet its vacuum step lies 0.26 ± 0.05 V from that of the stack with no layer, for an unknown cause. So the zero of these shifts is unsure by about that much, and those from the blank were mostly more negative than the measured ones. This layer's mean shift is negative from the blank and positive from the stack with no layer, so the calculation doesn't show which way it moves a threshold.", "threshold_shift_of_all_cells_V": {"mean": -0.238, "standard_error": 0.08, "cells": 124, "mean_from_the_stack_with_no_layer": 0.026}, "r2SCAN": {"vacuum_step_hafnia_less_silica_eV": -1.91, "slab_gap_eV": 2.173, "highest_filled_state_shares": {"Si": 0.02, "O": 0.79, "Hf": 0.0, "Mo": 0.01, "Pa": 0.18}, "lowest_empty_state_shares": {"Si": 0.0, "O": 0.36, "Hf": 0.02, "Mo": 0.57, "Pa": 0.05}, "threshold_shift_V": -0.173, "largest_force_left_eV_per_angstrom": 0.119, "dopants": {"Mo": {"effective_coordination_number": 4.0, "oxygen_bond_angstrom": 1.796, "share_of_its_oxygens_on_Si": 0.09, "share_of_its_oxygens_on_Hf": 0.57}, "Pa": {"effective_coordination_number": 4.82, "oxygen_bond_angstrom": 2.103, "share_of_its_oxygens_on_Si": 0.27, "share_of_its_oxygens_on_Hf": 0.64}}, "Si_O_Si_bridges": 45, "oxygens_on_one_Si": 6, "O_O_bonds": 0}, "structure_from_the_learned_potentials": {"cell_angstrom": [10.5, 10.5, 31.0], "elements": "Si Si Si O O Si O Si O O O O O Si O Si O Si O O O Si O O Si O O O O O Si Si Si O Si Si O Si O O O O Si O Si O O O O O Si Si O O O Si Si O O O Si O O Si O O O O O O O O Hf O O O Hf O O O O O O O O O O O Hf Hf O O O O Hf O Hf Hf Hf Hf Hf O O O O Hf O Hf O Hf Hf O O O O Hf O O Hf O Hf Hf Hf O O Hf Hf O Hf Hf O O O O Hf O O O O O O O O O O Mo O Mo O O O O O O O Pa Mo O Mo O O O Pa Mo O O Mo O O O O O O O O", "tags": "1000001001111010101000100000111111001100000110100011111111101111011010001222122122122221111112211121212112121222112111222112211122122121112212211111111111111111111111111111111", "positions_angstrom": [[3.726, 6.372, 12.158], [4.351, 6.326, 8.998], [2.448, 8.462, 8.149], [2.838, 4.144, 6.309], [7.627, 9.33, 5.451], [5.653, 1.527, 7.899], [5.096, 0.826, 9.206], [7.677, 0.293, 6.146], [6.146, 0.677, 6.579], [3.507, 3.107, 14.366], [7.762, 6.555, 13.651], [3.938, 6.375, 10.558], [4.631, 7.548, 12.812], [7.079, 5.138, 6.252], [9.0, 0.01, 12.168], [1.261, 4.443, 6.559], [2.105, 6.348, 12.494], [0.442, 7.311, 6.5], [4.05, 10.025, 11.107], [1.574, 8.473, 6.766], [0.241, 3.421, 5.758], [9.214, 2.897, 6.074], [3.536, 0.59, 16.758], [8.537, 1.519, 5.415], [8.112, 7.9, 6.081], [5.745, 7.101, 8.84], [7.882, 7.853, 7.702], [10.353, 6.924, 7.951], [9.851, 5.41, 12.022], [0.34, 2.007, 11.498], [0.924, 8.868, 10.857], [9.826, 0.806, 11.053], [8.651, 5.254, 10.874], [1.608, 8.337, 9.519], [7.291, 6.694, 8.691], [4.309, 4.074, 6.988], [6.56, 9.484, 12.857], [7.913, 10.265, 13.342], [3.362, 9.729, 8.497], [4.557, 2.524, 7.3], [8.149, 4.062, 5.69], [8.451, 0.153, 7.564], [8.473, 1.536, 8.432], [0.218, 10.194, 10.326], [3.71, 0.245, 9.707], [7.405, 5.312, 7.843], [1.909, 9.129, 12.113], [3.285, 7.091, 8.063], [7.002, 2.208, 8.502], [9.685, 7.836, 5.647], [5.294, 8.783, 13.631], [0.687, 6.294, 11.686], [9.422, 4.796, 9.524], [4.378, 5.04, 12.802], [2.486, 1.071, 12.655], [1.962, 1.993, 11.426], [3.129, 10.115, 12.443], [8.837, 1.405, 9.973], [10.468, 7.754, 11.504], [4.376, 4.826, 8.422], [3.903, 3.501, 12.826], [7.88, 6.569, 10.215], [5.194, 2.61, 12.458], [0.194, 5.588, 8.93], [0.984, 4.418, 8.179], [2.558, 1.37, 10.028], [4.014, 9.806, 13.73], [9.368, 2.627, 7.672], [8.714, 0.731, 19.315], [7.318, 6.586, 5.517], [1.026, 5.926, 5.921], [5.529, 4.662, 6.062], [2.746, 9.94, 21.804], [3.574, 6.452, 23.762], [6.061, 1.206, 25.522], [3.574, 9.951, 23.764], [8.135, 2.97, 21.377], [6.104, 6.452, 23.565], [0.856, 6.448, 23.586], [4.316, 4.681, 21.84], [6.06, 4.703, 25.519], [3.262, 1.198, 25.582], [9.492, 4.664, 21.997], [8.501, 8.2, 25.585], [0.816, 4.698, 25.542], [6.061, 8.208, 25.515], [8.83, 2.945, 23.77], [6.583, 4.155, 14.879], [8.149, 6.286, 21.64], [8.497, 10.149, 21.354], [1.755, 1.12, 21.465], [0.601, 4.779, 18.17], [5.729, 8.599, 15.172], [6.103, 9.959, 23.561], [2.113, 6.449, 25.165], [6.631, 9.796, 20.425], [0.356, 4.637, 20.27], [5.322, 4.527, 19.923], [9.948, 1.197, 24.065], [0.153, 7.922, 20.07], [7.354, 9.95, 25.15], [3.619, 4.703, 18.553], [0.858, 9.95, 23.584], [8.067, 2.634, 17.155], [9.528, 3.059, 19.94], [2.112, 2.947, 25.165], [4.283, 8.233, 21.964], [9.945, 4.696, 24.068], [6.924, 7.248, 20.347], [7.354, 6.45, 25.152], [2.113, 9.949, 25.166], [8.83, 9.948, 23.768], [9.158, 8.162, 21.875], [1.748, 8.245, 21.545], [6.105, 2.948, 23.562], [0.296, 1.38, 19.984], [4.971, 3.268, 16.91], [4.243, 1.185, 22.052], [7.353, 2.946, 25.151], [3.261, 8.199, 25.581], [4.692, 4.701, 24.046], [2.867, 2.914, 21.546], [2.849, 6.398, 21.561], [0.858, 2.943, 23.583], [3.576, 2.95, 23.766], [5.364, 9.961, 16.615], [5.52, 1.16, 20.439], [6.821, 5.482, 18.579], [4.691, 8.203, 24.044], [4.693, 1.201, 24.045], [10.369, 9.892, 20.474], [0.817, 8.2, 25.542], [8.5, 4.696, 25.583], [6.378, 8.16, 17.854], [9.946, 8.199, 24.067], [6.955, 4.672, 21.292], [9.6, 1.323, 21.896], [4.258, 6.457, 20.05], [0.817, 1.201, 25.542], [8.503, 1.196, 25.584], [1.262, 0.627, 18.347], [8.831, 6.449, 23.773], [3.26, 4.701, 25.58], [3.852, 10.121, 20.116], [2.632, 3.418, 11.791], [2.23, 4.529, 17.453], [7.446, 10.493, 16.829], [8.731, 7.404, 14.752], [1.475, 9.451, 16.029], [5.693, 0.758, 18.368], [6.776, 2.693, 19.679], [2.326, 2.842, 16.73], [2.425, 5.638, 16.195], [5.374, 1.151, 15.352], [1.36, 8.487, 18.556], [5.147, 8.368, 19.874], [4.048, 2.262, 15.93], [1.148, 5.884, 10.188], [7.707, 7.019, 18.221], [8.291, 6.753, 16.506], [4.285, 2.787, 20.112], [7.133, 1.254, 21.74], [7.064, 3.246, 13.364], [7.538, 1.308, 18.039], [7.68, 1.241, 13.918], [8.971, 8.198, 18.749], [2.157, 9.744, 17.53], [8.646, 9.224, 14.402], [1.808, 4.647, 21.821], [9.349, 6.167, 20.006], [1.467, 6.345, 20.08], [1.58, 3.012, 19.932], [3.931, 8.902, 17.706], [7.641, 4.185, 11.5], [10.311, 6.907, 14.471]]}, "structure_after_r2SCAN": {"cell_angstrom": [10.5, 10.5, 31.0], "elements": "Si Si Si O O Si O Si O O O O O Si O Si O Si O O O Si O O Si O O O O O Si Si Si O Si Si O Si O O O O Si O Si O O O O O Si Si O O O Si Si O O O Si O O Si O O O O O O O O Hf O O O Hf O O O O O O O O O O O Hf Hf O O O O Hf O Hf Hf Hf Hf Hf O O O O Hf O Hf O Hf Hf O O O O Hf O O Hf O Hf Hf Hf O O Hf Hf O Hf Hf O O O O Hf O O O O O O O O O O Mo O Mo O O O O O O O Pa Mo O Mo O O O Pa Mo O O Mo O O O O O O O O", "tags": "1000001001111010101000100000111111001100000110100011111111101111011010001222122122122221111112211121212112121222112111222112211122122121112212211111111111111111111111111111111", "positions_angstrom": [[3.697, 6.387, 12.164], [4.351, 6.326, 8.998], [2.448, 8.462, 8.149], [2.838, 4.144, 6.309], [7.627, 9.33, 5.451], [5.653, 1.527, 7.899], [5.072, 0.854, 9.216], [7.677, 0.293, 6.146], [6.146, 0.677, 6.579], [3.221, 3.221, 14.355], [7.546, 6.673, 13.856], [3.937, 6.403, 10.567], [4.58, 7.535, 12.893], [7.079, 5.138, 6.252], [8.865, 0.059, 12.247], [1.261, 4.443, 6.559], [2.075, 6.351, 12.501], [0.442, 7.311, 6.5], [4.012, 10.045, 11.115], [1.574, 8.473, 6.766], [0.241, 3.421, 5.758], [9.214, 2.897, 6.074], [3.047, 0.682, 16.786], [8.537, 1.519, 5.415], [8.112, 7.9, 6.081], [5.745, 7.101, 8.84], [7.882, 7.853, 7.702], [10.353, 6.924, 7.951], [9.837, 5.409, 12.039], [0.265, 1.964, 11.508], [0.858, 8.866, 10.836], [9.716, 0.78, 11.095], [8.643, 5.24, 10.882], [1.576, 8.37, 9.505], [7.291, 6.694, 8.691], [4.309, 4.074, 6.988], [6.421, 9.524, 12.964], [7.751, 10.364, 13.416], [3.362, 9.729, 8.497], [4.557, 2.524, 7.3], [8.149, 4.062, 5.69], [8.451, 0.153, 7.564], [8.473, 1.536, 8.432], [0.062, 10.15, 10.35], [3.687, 0.255, 9.702], [7.405, 5.312, 7.843], [1.835, 9.167, 12.086], [3.285, 7.091, 8.063], [7.002, 2.208, 8.502], [9.685, 7.836, 5.647], [5.161, 8.806, 13.727], [0.669, 6.287, 11.674], [9.426, 4.776, 9.542], [4.326, 5.023, 12.778], [2.44, 1.107, 12.637], [1.879, 1.99, 11.394], [3.057, 10.14, 12.423], [8.777, 1.403, 9.986], [10.439, 7.732, 11.497], [4.376, 4.826, 8.422], [3.73, 3.515, 12.825], [7.877, 6.553, 10.217], [5.026, 2.605, 12.543], [0.182, 5.583, 8.927], [0.984, 4.418, 8.179], [2.492, 1.345, 10.014], [3.859, 9.793, 13.75], [9.368, 2.627, 7.672], [8.173, 0.859, 19.455], [7.318, 6.586, 5.517], [1.026, 5.926, 5.921], [5.529, 4.662, 6.062], [2.127, 10.106, 21.878], [2.905, 6.629, 23.847], [5.392, 1.383, 25.606], [2.905, 10.128, 23.849], [7.564, 3.124, 21.451], [5.435, 6.629, 23.65], [0.188, 6.625, 23.671], [3.698, 4.869, 21.946], [5.391, 4.88, 25.604], [2.593, 1.375, 25.667], [8.903, 4.863, 22.048], [7.832, 8.377, 25.67], [0.147, 4.876, 25.627], [5.392, 8.385, 25.6], [8.162, 3.122, 23.855], [6.336, 4.176, 14.967], [7.548, 6.446, 21.704], [7.908, 10.311, 21.402], [1.172, 1.324, 21.591], [0.127, 4.92, 18.2], [5.499, 8.686, 15.303], [5.434, 10.136, 23.646], [1.444, 6.626, 25.25], [6.008, 9.921, 20.58], [-0.207, 4.798, 20.293], [4.742, 4.754, 20.008], [9.279, 1.374, 24.15], [-0.411, 8.138, 20.149], [6.685, 10.127, 25.234], [3.13, 4.868, 18.563], [0.189, 10.127, 23.669], [7.64, 2.793, 17.31], [8.97, 3.222, 20.023], [1.444, 3.124, 25.25], [3.647, 8.417, 22.028], [9.276, 4.874, 24.152], [6.297, 7.391, 20.464], [6.685, 6.627, 25.237], [1.444, 10.126, 25.251], [8.161, 10.125, 23.853], [8.562, 8.318, 21.944], [1.132, 8.399, 21.674], [5.436, 3.125, 23.647], [-0.257, 1.551, 20.099], [4.552, 3.349, 16.952], [3.642, 1.35, 22.125], [6.684, 3.123, 25.236], [2.592, 8.376, 25.666], [4.023, 4.878, 24.131], [2.302, 3.104, 21.624], [2.24, 6.578, 21.656], [0.189, 3.12, 23.668], [2.907, 3.127, 23.851], [4.92, 10.059, 16.708], [4.937, 1.312, 20.519], [6.24, 5.657, 18.679], [4.022, 8.38, 24.128], [4.024, 1.378, 24.13], [9.876, 10.084, 20.633], [0.148, 8.378, 25.627], [7.831, 4.873, 25.668], [5.884, 8.332, 18.027], [9.278, 8.376, 24.152], [6.366, 4.812, 21.376], [8.992, 1.504, 21.984], [3.661, 6.626, 20.153], [0.148, 1.378, 25.627], [7.834, 1.373, 25.669], [0.76, 0.832, 18.462], [8.162, 6.626, 23.858], [2.591, 4.878, 25.665], [3.246, 10.292, 20.186], [2.511, 3.441, 11.737], [1.749, 4.662, 17.458], [6.948, 10.697, 16.941], [8.434, 7.56, 14.997], [0.873, 9.654, 16.194], [5.163, 0.846, 18.47], [6.243, 2.798, 19.725], [1.904, 2.986, 16.715], [1.935, 5.774, 16.207], [4.934, 1.212, 15.426], [0.879, 8.717, 18.715], [4.534, 8.541, 19.905], [3.632, 2.364, 15.951], [1.141, 5.887, 10.181], [7.217, 7.177, 18.446], [7.912, 6.976, 16.766], [3.76, 2.99, 20.22], [6.541, 1.419, 21.822], [6.849, 3.398, 13.403], [7.023, 1.496, 18.17], [7.457, 1.365, 13.896], [8.366, 8.508, 18.995], [1.656, 9.965, 17.638], [8.436, 9.37, 14.554], [1.2, 4.82, 21.887], [8.68, 6.317, 19.976], [0.843, 6.53, 20.168], [1.031, 3.188, 20.007], [3.43, 9.026, 17.821], [7.617, 4.198, 11.541], [10.009, 7.018, 14.831]]}, "run_times": ["melt and quench of 2 cells with the learned potential PET-MAD, 64 runs (175 atoms): 2,319 to 5,600 s each on 4 vCPUs (AMD EPYC, Intel Xeon).", "r²SCAN relaxation, 127 runs (175 atoms): 278 to 2,631 s each on 16 vCPUs (AMD EPYC, Intel Xeon).", "HSE06 single point, 4 runs (175 atoms): 526 to 1,227 s each on 16 vCPUs (AMD EPYC, Intel Xeon)."]}